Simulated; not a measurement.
{"material": "amorphous SiO₂/largely crystalline HfO₂ with an oxide layer of 75% Dy and 25% Sn", "family": "dipole layers between amorphous silica and largely crystalline hafnia", "design": {"dopant": "Dy", "codopant": "Sn", "share": 25}, "added_cations_1e14_per_cm2": {"Dy": 5.44, "Sn": 1.81}, "method": "Learned potentials made this structure. NEP89 quenched the two films, and PET-MAD relaxed them, and then, with every mass set to 25 u, melted the middle of the stack at 5000 K, held it at 3200 K for 4.5 ps, cooled it to 1400 K in 9 ps and then to 100 K, and relaxed it. r²SCAN in our DFT code at 500 eV (PAW, Γ point, dipole correction) then relaxed it for up to 12 steps, towards 0.12 eV/Å. Atoms tagged 0 stayed where the potentials put them, and those tagged 2 moved as one body. The undoped stacks' and crystalline oxides' values were calculated beforehand in our DFT code, with the same PAW files. A threshold shift is the vacuum step of a blank, which is the same stack with a layer of HfO₂, less this stack's. The learned potential is poor for open 4f shells, so it melted Y in place of Dy, and only the DFT relaxation tells the two apart. There Dy is trivalent, with its 4f electrons held in the core, so their levels are left out of the gap.", "check_against_measurements": "This method missed its check: for six elements, differences between mean shifts were 0.32 V off, where 0.25 was allowed and predicting no change gives 0.44. That supports a large change's direction, and not its size. The other quantities are unchecked. Measured with Dy alone, in other stacks: about −0.25 V from a 1 nm cap, of which an unknown share reached the interface (Van Elshocht et al., Journal of Vacuum Science and Technology B 27, 209, 2009). No measured shift was compared for Sn.", "limits": "There is no silicon channel, gate metal or fixed charge, and the layer was put at the interface by hand. The potentials have no explicit long-range electrostatics. PET-MAD's energies favour large dipoles more than r²SCAN's do, so it probably exaggerates differences between layers. The slab's free faces can set its gap. The melt's height is fixed by an assumed volume for each oxide, which the added thickness mostly repeats.", "note": "This is one small glass. Its step scatters from glass to glass by 0.6 to 1.2 V, depending on the layer, so only the mean of many is a prediction. A state's shares are as our DFT code divides it among the atoms, and another division would give other shares.", "caution": "Some of these results are doubtful; see the notes after them.", "zero_of_the_shifts": "The blank only adds HfO₂ to HfO₂, which should shift nothing, yet its vacuum step lies 0.26 ± 0.05 V from that of the stack with no layer, for an unknown cause. So the zero of these shifts is unsure by about that much, and those from the blank were mostly more negative than the measured ones. This layer's mean shift is negative from the blank and positive from the stack with no layer, so the calculation doesn't show which way it moves a threshold.", "threshold_shift_of_all_cells_V": {"mean": -0.245, "standard_error": 0.073, "cells": 123, "mean_from_the_stack_with_no_layer": 0.01}, "r2SCAN": {"vacuum_step_hafnia_less_silica_eV": -1.716, "slab_gap_eV": 3.782, "highest_filled_state_shares": {"Si": 0.03, "O": 0.94, "Hf": 0.0, "Sn": 0.0, "Dy": 0.03}, "lowest_empty_state_shares": {"Si": 0.0, "O": 0.57, "Hf": 0.11, "Sn": 0.28, "Dy": 0.03}, "threshold_shift_V": -0.216, "largest_force_left_eV_per_angstrom": 0.113, "dopants": {"Dy": {"effective_coordination_number": 5.09, "oxygen_bond_angstrom": 2.261, "share_of_its_oxygens_on_Si": 0.52, "share_of_its_oxygens_on_Hf": 0.43}, "Sn": {"effective_coordination_number": 5.49, "oxygen_bond_angstrom": 2.081, "share_of_its_oxygens_on_Si": 0.0, "share_of_its_oxygens_on_Hf": 0.8}}, "Si_O_Si_bridges": 43, "oxygens_on_one_Si": 10, "O_O_bonds": 0}, "structure_from_the_learned_potentials": {"cell_angstrom": [10.5, 10.5, 29.0], "elements": "Si O O O O Si Si O O O Si O Si O O Si Si O Si Si O O O O O O O Si O O Si O O O O O O O Si O Si Si O O Si O Si O O O O Si O O O O Si O O O Si O O Si O O Si O O Si Si Si O Hf Hf O O O O O O O O Hf O Hf O O O O O Hf O Hf O Hf O O O O O Hf Hf O O Hf Hf O O O O O Hf Hf O O O O Hf Hf O O O O Hf Hf O O O O Hf Hf O O Hf Hf O Hf Hf O O O Hf O O O Sn O O O Dy O O O Dy O Sn O Dy O O Dy Dy O Dy", "tags": "000001011011011100101010101100101100001101100101011011011110000110100100221222121111112221212121122121112212111222111122122112111222222112212211111111111111111111111", "positions_angstrom": [[2.89, 8.423, 5.695], [7.888, 6.806, 6.043], [8.286, 2.009, 7.022], [9.665, 8.575, 5.547], [4.387, 8.602, 5.12], [6.18, 1.086, 13.613], [6.776, 9.222, 8.577], [4.096, 3.582, 9.681], [10.458, 0.066, 13.408], [8.072, 8.752, 7.713], [3.026, 7.256, 13.438], [0.359, 4.062, 13.366], [1.938, 3.24, 6.762], [6.854, 10.34, 9.7], [9.789, 7.425, 13.358], [9.094, 5.179, 9.802], [1.843, 8.073, 8.236], [3.144, 2.26, 6.283], [9.405, 7.528, 11.765], [1.388, 6.0, 6.237], [5.782, 1.932, 10.461], [4.971, 0.527, 5.53], [1.832, 10.149, 11.597], [1.742, 9.541, 5.338], [7.559, 5.353, 10.298], [8.966, 5.626, 8.232], [9.904, 6.258, 10.78], [0.216, 10.305, 11.819], [0.643, 9.047, 7.695], [0.4, 2.81, 6.458], [0.007, 2.134, 9.941], [2.182, 4.626, 5.999], [3.464, 8.053, 12.078], [3.102, 3.896, 13.213], [7.006, 9.18, 5.285], [5.868, 2.868, 5.974], [1.496, 6.551, 7.768], [10.315, 5.756, 5.939], [2.987, 9.157, 10.987], [6.409, 7.802, 9.434], [8.16, 8.385, 6.118], [5.716, 0.332, 10.772], [6.153, 0.107, 12.295], [10.125, 0.452, 6.067], [8.85, 5.644, 6.608], [1.592, 2.239, 10.36], [0.329, 9.528, 6.157], [2.275, 8.34, 9.759], [4.987, 1.571, 8.034], [9.728, 3.62, 9.916], [5.071, 0.49, 14.7], [9.874, 1.693, 7.039], [9.996, 1.121, 11.122], [4.271, 10.08, 10.534], [2.157, 7.042, 5.26], [7.799, 7.588, 11.626], [6.74, 6.765, 10.673], [1.988, 4.626, 10.993], [10.05, 8.938, 11.256], [5.635, 9.435, 7.45], [4.702, 1.822, 6.441], [6.578, 3.609, 8.336], [3.113, 8.473, 7.312], [1.762, 4.63, 12.65], [4.084, 6.306, 14.272], [1.97, 3.516, 8.347], [2.476, 3.535, 9.884], [10.328, 1.296, 8.524], [8.047, 4.34, 6.144], [5.388, 2.738, 9.124], [7.188, 3.207, 6.866], [5.518, 9.542, 5.836], [3.486, 2.162, 22.053], [10.485, 0.692, 23.446], [1.396, 7.389, 17.621], [6.981, 2.162, 22.057], [5.23, 4.65, 23.822], [5.236, 7.091, 23.873], [4.029, 6.566, 19.691], [5.237, 9.899, 23.819], [5.596, 6.124, 16.822], [0.518, 6.933, 15.943], [8.592, 8.821, 20.216], [3.421, 10.14, 19.68], [4.092, 9.261, 18.029], [0.034, 4.326, 19.658], [10.482, 4.69, 21.865], [10.48, 7.413, 22.06], [10.491, 9.941, 21.861], [2.347, 3.558, 16.11], [1.738, 9.896, 23.816], [5.101, 7.492, 18.379], [3.483, 4.691, 21.867], [3.28, 4.816, 19.746], [10.483, 2.165, 22.059], [7.196, 4.681, 19.814], [5.194, 3.923, 15.49], [3.484, 7.411, 22.063], [8.731, 4.65, 23.821], [1.642, 9.221, 16.847], [6.988, 7.409, 22.054], [1.638, 1.841, 17.112], [8.399, 7.359, 18.412], [1.784, 3.464, 20.28], [1.738, 1.838, 23.869], [3.486, 0.692, 23.444], [5.23, 2.378, 18.41], [8.73, 7.094, 23.88], [6.901, 1.214, 18.018], [9.067, 0.621, 19.122], [8.445, 6.254, 16.7], [3.49, 9.936, 21.862], [6.984, 5.943, 23.45], [8.732, 3.28, 22.348], [5.277, 3.65, 20.169], [1.825, 8.822, 20.175], [1.798, 6.224, 13.08], [9.068, 5.744, 19.452], [6.983, 0.694, 23.448], [8.733, 8.53, 22.345], [3.729, 1.458, 17.382], [1.731, 4.646, 23.821], [8.738, 9.902, 23.813], [10.185, 1.123, 16.302], [3.775, 5.173, 16.232], [1.733, 8.527, 22.345], [1.629, 0.624, 18.973], [3.995, 4.115, 18.029], [3.29, 6.928, 17.111], [5.231, 1.843, 23.875], [5.233, 3.282, 22.348], [5.237, 8.528, 22.346], [1.727, 7.088, 23.875], [6.984, 9.939, 21.864], [10.479, 5.942, 23.451], [6.936, 10.129, 19.601], [8.719, 3.362, 20.225], [1.734, 3.28, 22.345], [3.481, 5.941, 23.452], [6.706, 6.502, 19.257], [8.732, 1.842, 23.875], [6.985, 4.687, 21.866], [0.031, 9.854, 19.7], [10.206, 8.324, 18.38], [2.549, 8.488, 14.399], [2.153, 0.89, 15.353], [8.793, 1.998, 17.616], [5.532, 6.185, 11.537], [6.879, 3.776, 18.016], [5.078, 0.908, 19.791], [3.698, 2.353, 14.635], [8.574, 3.323, 16.003], [5.299, 8.867, 20.195], [7.69, 1.2, 14.137], [9.594, 1.989, 14.304], [6.927, 8.785, 18.091], [7.04, 4.797, 16.207], [7.46, 5.178, 14.261], [3.62, 9.813, 15.97], [0.044, 3.019, 18.107], [1.448, 5.666, 18.915], [0.555, 9.085, 14.978], [5.499, 4.798, 13.149], [5.524, 2.53, 13.226], [9.664, 5.72, 14.668]]}, "structure_after_r2SCAN": {"cell_angstrom": [10.5, 10.5, 29.0], "elements": "Si O O O O Si Si O O O Si O Si O O Si Si O Si Si O O O O O O O Si O O Si O O O O O O O Si O Si Si O O Si O Si O O O O Si O O O O Si O O O Si O O Si O O Si O O Si Si Si O Hf Hf O O O O O O O O Hf O Hf O O O O O Hf O Hf O Hf O O O O O Hf Hf O O Hf Hf O O O O O Hf Hf O O O O Hf Hf O O O O Hf Hf O O O O Hf Hf O O Hf Hf O Hf Hf O O O Hf O O O Sn O O O Dy O O O Dy O Sn O Dy O O Dy Dy O Dy", "tags": "000001011011011100101010101100101100001101100101011011011110000110100100221222121111112221212121122121112212111222111122122112111222222112212211111111111111111111111", "positions_angstrom": [[2.89, 8.423, 5.695], [7.888, 6.806, 6.043], [8.286, 2.009, 7.022], [9.665, 8.575, 5.547], [4.387, 8.602, 5.12], [6.4, 1.17, 13.467], [6.776, 9.222, 8.577], [4.124, 3.587, 9.666], [10.613, 0.016, 13.339], [8.072, 8.752, 7.713], [3.03, 7.305, 13.26], [0.55, 4.0, 13.169], [1.938, 3.24, 6.762], [6.927, 10.363, 9.66], [9.881, 7.482, 13.292], [9.113, 5.192, 9.8], [1.843, 8.073, 8.236], [3.144, 2.26, 6.283], [9.459, 7.564, 11.717], [1.388, 6.0, 6.237], [5.839, 1.946, 10.425], [4.971, 0.527, 5.53], [1.902, 10.224, 11.443], [1.742, 9.541, 5.338], [7.583, 5.37, 10.328], [8.966, 5.626, 8.232], [9.937, 6.273, 10.755], [0.3, 10.295, 11.748], [0.643, 9.047, 7.695], [0.4, 2.81, 6.458], [0.03, 2.159, 9.931], [2.182, 4.626, 5.999], [3.53, 8.099, 11.943], [3.292, 3.965, 12.883], [7.006, 9.18, 5.285], [5.868, 2.868, 5.974], [1.496, 6.551, 7.768], [10.315, 5.756, 5.939], [3.048, 9.21, 10.88], [6.415, 7.82, 9.382], [8.16, 8.385, 6.118], [5.788, 0.351, 10.718], [6.251, 0.1, 12.225], [10.125, 0.452, 6.067], [8.85, 5.644, 6.608], [1.612, 2.301, 10.38], [0.329, 9.528, 6.157], [2.3, 8.34, 9.732], [4.987, 1.571, 8.034], [9.729, 3.627, 9.916], [5.298, 0.674, 14.59], [9.874, 1.693, 7.039], [10.052, 1.163, 11.151], [4.34, 10.12, 10.45], [2.157, 7.042, 5.26], [7.858, 7.662, 11.538], [6.783, 6.827, 10.618], [1.996, 4.755, 10.816], [10.123, 8.952, 11.16], [5.635, 9.435, 7.45], [4.702, 1.822, 6.441], [6.578, 3.609, 8.336], [3.113, 8.473, 7.312], [1.89, 4.655, 12.459], [4.173, 6.4, 14.0], [1.97, 3.516, 8.347], [2.509, 3.569, 9.846], [10.328, 1.296, 8.524], [8.047, 4.34, 6.144], [5.401, 2.739, 9.105], [7.188, 3.207, 6.866], [5.518, 9.542, 5.836], [3.804, 2.353, 21.556], [10.803, 0.883, 22.949], [1.828, 7.684, 17.533], [7.299, 2.353, 21.56], [5.548, 4.84, 23.325], [5.554, 7.282, 23.376], [4.223, 6.816, 19.152], [5.555, 10.09, 23.322], [5.854, 6.332, 16.399], [0.86, 6.996, 15.89], [8.912, 8.972, 19.739], [3.723, 10.507, 19.098], [4.462, 9.546, 17.553], [0.336, 4.516, 19.202], [10.8, 4.881, 21.368], [10.798, 7.604, 21.563], [10.808, 10.132, 21.364], [2.624, 3.715, 15.831], [2.056, 10.087, 23.32], [5.415, 7.746, 17.933], [3.8, 4.882, 21.37], [3.589, 5.025, 19.31], [10.801, 2.356, 21.562], [7.528, 4.911, 19.338], [5.397, 4.12, 15.151], [3.801, 7.602, 21.566], [9.049, 4.84, 23.324], [1.945, 9.505, 16.607], [7.305, 7.6, 21.557], [1.867, 1.996, 16.803], [8.7, 7.569, 17.95], [2.095, 3.643, 19.783], [2.055, 2.029, 23.372], [3.804, 0.883, 22.947], [5.541, 2.584, 18.051], [9.047, 7.285, 23.383], [7.153, 1.404, 17.527], [9.263, 0.833, 18.714], [8.69, 6.423, 16.274], [3.807, 10.127, 21.365], [7.302, 6.134, 22.952], [9.05, 3.47, 21.851], [5.617, 3.854, 19.724], [2.086, 8.937, 19.523], [1.82, 6.217, 12.992], [9.389, 5.961, 18.996], [7.3, 0.885, 22.951], [9.051, 8.72, 21.848], [3.848, 1.644, 17.481], [2.049, 4.837, 23.324], [9.055, 10.093, 23.316], [10.415, 1.225, 15.967], [3.998, 5.41, 15.893], [2.05, 8.718, 21.848], [1.764, 0.878, 18.672], [4.342, 4.328, 17.638], [3.597, 7.287, 16.637], [5.549, 2.034, 23.378], [5.55, 3.472, 21.85], [5.554, 8.718, 21.849], [2.045, 7.279, 23.378], [7.302, 10.13, 21.367], [10.796, 6.133, 22.954], [7.238, 10.333, 19.123], [9.029, 3.567, 19.749], [2.052, 3.471, 21.848], [3.798, 6.132, 22.956], [6.996, 6.714, 18.808], [9.049, 2.033, 23.378], [7.302, 4.878, 21.369], [0.269, 10.075, 19.213], [10.409, 8.657, 17.736], [2.473, 8.534, 14.162], [2.494, 1.074, 15.114], [9.027, 2.204, 17.171], [5.51, 6.315, 11.393], [7.205, 3.96, 17.568], [5.482, 1.099, 19.434], [3.939, 2.521, 14.356], [8.907, 3.531, 15.571], [5.63, 9.044, 19.71], [7.921, 1.266, 13.934], [9.843, 2.066, 13.934], [7.256, 8.991, 17.599], [7.282, 4.994, 15.774], [7.697, 5.289, 13.857], [3.781, 9.786, 15.479], [0.278, 3.222, 17.655], [1.767, 5.857, 18.545], [0.513, 9.129, 15.03], [5.732, 4.85, 12.879], [5.785, 2.604, 13.006], [10.079, 5.742, 14.544]]}, "notes_on_the_results": {"known_limit": "Where our DFT code holds a lanthanide's 4f shell in the core, it uses pslibrary's PAW files with an added f projector. That projector was set by agreement with VASP, so a repeat in VASP isn't wholly independent. "}, "run_times": ["melt and quench of 2 cells with the learned potential PET-MAD, 64 runs (165 atoms): 2,145 to 5,283 s each on 4 vCPUs (AMD EPYC, Intel Xeon).", "r²SCAN relaxation in our DFT code, 126 runs (165 atoms): 118 to 1,327 s each on 16 vCPUs (AMD EPYC, Intel Xeon).", "HSE06 single point in our DFT code, 4 runs (165 atoms): 868 to 1,175 s each on 16 vCPUs (AMD EPYC, Intel Xeon)."]}